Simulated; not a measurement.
{"formula": "Sr2PtGa4Sn2", "space_group": "I4/mmm", "property": "Bader charges", "method": {"name": "r²SCAN, with Bader's analysis of the density", "program": "our DFT code", "known_error": "In our tests on over 100 crystals, our DFT code's and VASP's mean charges of an element differed by 0.01 e in the median, and by about 0.3 e at most, in perchlorates, where our DFT code's match a calculation with all the electrons."}, "notes": ["A Bader charge is not an oxidation state: in a salt it's usually smaller, and in an alloy it also counts how the atoms share the space.", "Our own script averages the atoms' charges, and gives any maximum of the density on a bond between two like atoms of a non-metal or metalloid to those atoms.", "Electrons between the atoms, as in an electride, count as an atom's unless the density has a maximum there.", "The values leave out spin–orbit coupling."], "structure": {"cell": {"a": 6.622, "c": 9.442}, "sites": [["Sr", "4d", 0, 0.5, 0.25], ["Pt", "2a", 0, 0, 0], ["Ga", "8h", 0.2777, 0.2777, 0], ["Sn", "4e", 0, 0, 0.2914]], "relaxed_in": "r²SCAN", "starting_structure": "a calculated one from the Alexandria database"}, "values": {"mean_charges_e": {"Sr": 1.31, "Pt": -1.12, "Ga": -0.2, "Sn": -0.35}, "mean_basin_volumes_Å3": {"Sr": 19.1, "Pt": 25.9, "Ga": 21.9, "Sn": 27.7}}, "ground_state": {"method": "r²SCAN", "program": "our DFT code", "energy_above_hull_meV_per_atom": 134, "magnetic_order": "none"}, "run_times": {"this_property": ["Our DFT code, r²SCAN single point with Bader charges (9 atoms, 432 k-points): 28 s on 4 vCPUs (AMD EPYC)."]}}